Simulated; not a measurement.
{"formula": "Cd2GeO4", "space_group": "Pnma", "property": "an insulator's quasiparticle gap, as photoemission measures it", "method": {"name": "G₀W₀, starting from the crystal as relaxed in r²SCAN", "program": "dft", "settings": {"start": "r²SCAN"}, "as_run": ["G₀W₀ from r²SCAN, by the DFT code, on the structure that r²SCAN relaxed in the DFT code, with the screening's full dependence on frequency and without spin–orbit coupling or phonons."], "by_quantity": ["band gap, least direct gap: G₀W₀ from r²SCAN"], "in_general": "One step of many-body perturbation theory corrects a starting functional's band edges for screened exchange and correlation. Excitons, phonons and spin–orbit coupling, which usually lower absorption edges, are left out. Started from r²SCAN it averaged 0.1 eV above 24 simple solids' measured gaps, and started from HSE06 0.3, scattering by 0.2. From r²SCAN, shallow filled d levels left gaps too narrow, by 1.4 eV in CuCl and 0.5 in ZnO, probably partly because our basis is incomplete. The DFT code calculates the quasiparticle levels. Our own scripts extrapolate them in plane waves and k-points, interpolate the corrections onto the crystal's denser bands, and for heavy atoms may estimate spin–orbit coupling from its effect in r²SCAN."}, "notes": ["G₀W₀ from r²SCAN, by the DFT code, on the structure that r²SCAN relaxed in the DFT code, with the screening's full dependence on frequency and without spin–orbit coupling or phonons."], "caution": "Some of these results are doubtful; see the notes after them.", "values": {"band_gap_by_G₀W₀_from_r²SCAN_in_eV": 3.25, "least_direct_gap_by_G₀W₀_from_r²SCAN_in_eV": 3.25, "excess_of_the_least_direct_gap_over_the_band_gap_by_G₀W₀_from_r²SCAN_in_eV": 0}, "structure": {"cell": {"a": 11.179, "b": 6.597, "c": 5.22}, "sites": [["Cd", "4a", 0, 0, 0], ["Cd", "4c", 0.2197, 0.25, 0.4883], ["Ge", "4c", 0.4017, 0.25, 0.933], ["O", "4c", 0.0471, 0.25, 0.7105], ["O", "4c", 0.4038, 0.25, 0.2668], ["O", "8d", 0.1652, 0.539, 0.2801]], "relaxed_in": "r²SCAN", "starting_structure": "a measured one from the Crystallography Open Database"}, "notes_on_the_results": {"notes": ["Band gap by G₀W₀: 3.25 eV, direct, at Γ. Other k-points, in another valley or along a flat band, lie so near an edge in energy that whether the gap is direct is too close to tell. Taken at face value, the valence band is 0.01 eV lower at the zone-boundary point k = (0.5, 0, 0) than at Γ. Here k is in the reciprocal axes of the conventional cell.", "In r²SCAN, G₀W₀'s two edge states lie 1.75 eV apart. With bare exact exchange in place of r²SCAN's exchange and correlation they would lie 10.7 eV apart, so screening takes back 7.4 eV. The quasiparticles' weights Z are 0.77 at the top and 0.84 at the bottom.", "Convergence: 18 k-points, with the screening and the empty bands cut off at 100 eV, give an unconverged 2.76 eV. Extrapolating the mesh, from 8 and 18 points, changes that by +0.01 eV. Extrapolating the basis, by runs with harder PAW files and cutoffs of up to 260 eV on a coarser mesh, and by a remainder that is fitted to higher cutoffs in small cells, changes it by +0.49 eV. The numerical error is about ±0.08 eV, mostly from the basis."], "on_the_method": {"caveats": ["The numerical error is about ±0.08 eV, mostly from the basis."], "uncertainty_of_the_calculation": {"band gap": "0.08 eV"}}}, "run_times": {"this_calculation": ["G₀W₀@r²SCAN quasiparticle energies with their ground state, 3 runs (28 atoms): from 33 s (2 k-points, 1,030 bands, 100 eV screening cutoff) to 96 s (8 k-points, 1,030 bands, 100 eV screening cutoff) on 4 vCPUs (Intel Xeon), summing to 3.6 min.", "G₀W₀@r²SCAN quasiparticle energies with their ground state, 2 runs (28 atoms): 45 s (2 k-points, 2,009 bands, 165 eV screening cutoff) and 84 s (18 k-points, 1,030 bands, 100 eV screening cutoff) on 16 vCPUs (Intel Xeon).", "G₀W₀@r²SCAN quasiparticle energies with their ground state (28 atoms, 2 k-points, 3,821 bands, 260 eV screening cutoff): 45 s on 60 vCPUs (AMD EPYC).", "r²SCAN single point with band energies (28 atoms, 24 k-points, bands at 7 k-points): 12 s on 4 vCPUs (AMD EPYC).", "r²SCAN+SOC single point with band energies (28 atoms, 24 k-points, with a search for the band edges over many further k-points): 69 s on 16 vCPUs (AMD EPYC).", "Together these used 1.9 vCPU-hours."]}}